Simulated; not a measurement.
{"material": "amorphous Nb₀.₇Zr₀.₃O₂.₀₁N₀.₂₂ on GaN", "family": "amorphous insulators on GaN and silicon carbide", "design": {"channel": "GaN", "host": "Nb", "guest": "Zr", "share": 0.3, "nitrogen": 0.1}, "what": "one cell of amorphous Nb₀.₇Zr₀.₃O₂.₀₁N₀.₂₂", "formula": "Nb21Zr9N7O60", "method": "Quenched from the melt with the learned potential PET-MAD, which also gave the vibrations, and relaxed with its cell in r²SCAN (our DFT code). The gap with vibrations is from one snapshot, so its difference from the gap at rest is noisy. A gap is at Γ. It passes over one filled level for every 20 anions, and up to as many empty ones that are spread over fewer than ten atoms. The optical permittivity is from r²SCAN in VASP.", "check_against_measurements": {"summary": "Barriers for holes were compared with 18 photoemission values from three groups, mostly of simple oxides on GaN. A change of insulator within one group's values was 0.63 eV off, against 1.03 eV for predicting no change, but among the metal oxides alone it was hardly better than predicting no change. Barriers for electrons failed the same check (1.6 eV off, no better than no change), and oxynitrides, the interface's own dipole and the other properties are unchecked.", "properties": {"barrier for holes": {"bar": "missed, with an error in a change of 0.63 eV, where 0.5 was allowed and predicting no change gives 1.03", "least_change_taken_as_resolved": "0.65 eV"}}, "failed": {"barrier for electrons": "an error in a change of 1.63 eV, against a bar of 0.50 and 1.60 for predicting no change"}}, "known_limit": "Against 12 measured cases on GaN and SiC, ten of this method's conduction edges were within about 0.8 eV, as often high as low. MgO's was about 3 eV too low, and that of an oxide of Al and Ti 1.5 eV too high. So a change in the barrier for electrons between insulators was no better than predicting none.", "caveats": ["By our own rule, a cell is partly crystallised if its cations' strongest Bragg peak is over half a perfect crystal's. Glassy ones have 0.15 to 0.4 of it, and some lie between.", "The hybrid's gaps of these glasses can miss those of real films by about 2 eV either way. Silica's is 9.9 eV against a measured 8.9 (Afanas'ev and Stesmans, 2000), and MgO's barriers on GaN are 2.3 eV for holes and 0.1 for electrons, against a measured 1.2 and 2.8 (Supardan and colleagues, 2019)."], "quench_ps": 14.1, "partly_crystallised": false, "gap_ev": {"r2scan": 3.141, "hse06": 4.067, "dielectric_dependent_pbe0": 4.658, "dielectric_dependent_pbe0_with_vibrations": 4.574}, "cations": {"Nb": {"anions_around": 5.619, "median_bond_angstrom": 1.985}, "Zr": {"anions_around": 6.444, "median_bond_angstrom": 2.134}}, "largest_force_left_ev_angstrom": 0.038, "structure_from_learned_potential": {"lattice_angstrom": [[11.536, 0.0, 0.0], [0.0, 11.536, 0.0], [0.0, 0.0, 11.536]], "sites_fractional": [["Nb", 0.7121, 0.6041, 0.7352], ["O", 0.9116, 0.6648, 0.3], ["Nb", 0.7139, 0.8359, 0.8896], ["O", 0.3285, 0.3624, 0.9718], ["O", 0.2096, 0.7909, 0.1505], ["O", 0.3842, 0.789, 0.7608], ["Nb", 0.6669, 0.0472, 0.5486], ["Nb", 0.154, 0.0407, 0.3102], ["Nb", 0.9362, 0.1313, 0.5222], ["Nb", 0.0607, 0.8394, 0.4827], ["Nb", 0.0703, 0.7263, 0.2013], ["Zr", 0.5054, 0.8572, 0.6647], ["Zr", 0.7092, 0.4198, 0.2573], ["O", 0.6378, 0.4071, 0.0904], ["O", 0.4513, 0.2112, 0.3939], ["O", 0.6779, 0.2462, 0.2718], ["O", 0.0419, 0.1312, 0.1924], ["O", 0.9375, 0.2861, 0.9619], ["Nb", 0.1797, 0.2883, 0.5248], ["O", 0.1369, 0.4438, 0.8926], ["O", 0.9336, 0.748, 0.5215], ["N", 0.4077, 0.8116, 0.2705], ["O", 0.101, 0.5808, 0.132], ["O", 0.5958, 0.9101, 0.8112], ["O", 0.8603, 0.2885, 0.485], ["N", 0.3721, 0.5278, 0.7529], ["Nb", 0.5443, 0.1624, 0.2763], ["O", 0.1159, 0.3438, 0.1182], ["O", 0.8769, 0.3586, 0.209], ["Zr", 0.4117, 0.6606, 0.8722], ["O", 0.8129, 0.9594, 0.9246], ["N", 0.8181, 0.0785, 0.6102], ["O", 0.4458, 0.3999, 0.5255], ["O", 0.5164, 0.0539, 0.6276], ["O", 0.6546, 0.8844, 0.5455], ["Nb", 0.4691, 0.5349, 0.6257], ["O", 0.818, 0.5604, 0.6174], ["O", 0.7807, 0.9175, 0.2149], ["N", 0.335, 0.4752, 0.1636], ["O", 0.2322, 0.9355, 0.4029], ["Zr", 0.6525, 0.5736, 0.0116], ["O", 0.7547, 0.5305, 0.8697], ["O", 0.5256, 0.4306, 0.2786], ["O", 0.5682, 0.6787, 0.6485], ["Nb", 0.1948, 0.4676, 0.0444], ["O", 0.7869, 0.7521, 0.7706], ["O", 0.1857, 0.7861, 0.565], ["Nb", 0.3812, 0.9186, 0.1528], ["O", 0.2929, 0.1886, 0.5615], ["O", 0.4443, 0.8455, 0.495], ["Zr", 0.02, 0.2924, 0.7882], ["O", 0.8526, 0.1274, 0.097], ["O", 0.0385, 0.2329, 0.6141], ["O", 0.5174, 0.0006, 0.2006], ["O", 0.6743, 0.7534, 0.3151], ["O", 0.1842, 0.2341, 0.822], ["O", 0.5887, 0.6809, 0.8701], ["Nb", 0.7852, 0.7426, 0.1874], ["O", 0.7064, 0.1859, 0.8772], ["O", 0.4012, 0.8149, 0.0305], ["O", 0.6458, 0.2493, 0.5728], ["N", 0.7111, 0.7572, 0.0409], ["Nb", 0.4651, 0.3936, 0.0907], ["O", 0.8673, 0.0961, 0.3665], ["Zr", 0.467, 0.2259, 0.5822], ["Nb", 0.9705, 0.2678, 0.1224], ["O", 0.4979, 0.4974, 0.9576], ["N", 0.0283, 0.9283, 0.2961], ["Nb", 0.2887, 0.355, 0.8053], ["O", 0.3891, 0.6085, 0.4963], ["O", 0.9523, 0.1377, 0.8066], ["Nb", 0.7675, 0.3714, 0.5818], ["O", 0.1106, 0.167, 0.4103], ["Nb", 0.8997, 0.0218, 0.2326], ["O", 0.193, 0.3864, 0.6586], ["Nb", 0.8362, 0.1265, 0.922], ["O", 0.7576, 0.4834, 0.4218], ["O", 0.0094, 0.5054, 0.4682], ["Nb", 0.8919, 0.5952, 0.4521], ["N", 0.6245, 0.0483, 0.3906], ["O", 0.8602, 0.3526, 0.7082], ["O", 0.0252, 0.9875, 0.5375], ["O", 0.5106, 0.6349, 0.1285], ["O", 0.235, 0.3781, 0.4005], ["O", 0.4702, 0.2346, 0.1373], ["Zr", 0.3038, 0.7585, 0.4284], ["O", 0.6226, 0.4659, 0.668], ["O", 0.1235, 0.7305, 0.3623], ["O", 0.2888, 0.6191, 0.9961], ["Zr", 0.5684, 0.8771, 0.364], ["Zr", 0.3753, 0.4693, 0.3621], ["Nb", 0.3586, 0.6631, 0.1499], ["O", 0.2652, 0.0351, 0.1846], ["O", 0.9429, 0.7822, 0.1176], ["O", 0.3051, 0.624, 0.3072], ["O", 0.4168, 0.2838, 0.7408], ["O", 0.7495, 0.5753, 0.1698]]}, "structure_after_r2scan": {"lattice_angstrom": [[11.653, 0.172, 0.099], [0.172, 11.474, 0.241], [0.099, 0.241, 11.39]], "sites_fractional": [["Nb", 0.707, 0.6038, 0.7342], ["O", 0.9124, 0.6628, 0.296], ["Nb", 0.7144, 0.8336, 0.8815], ["O", 0.3384, 0.3602, 0.9786], ["O", 0.2093, 0.8064, 0.1492], ["O", 0.378, 0.7964, 0.7656], ["Nb", 0.6627, 0.0448, 0.5556], ["Nb", 0.1527, 0.0458, 0.307], ["Nb", 0.9256, 0.123, 0.5091], ["Nb", 0.0655, 0.8364, 0.4839], ["Nb", 0.0739, 0.7522, 0.2082], ["Zr", 0.4978, 0.8616, 0.6661], ["Zr", 0.7149, 0.4132, 0.2587], ["O", 0.6431, 0.408, 0.0926], ["O", 0.4465, 0.2108, 0.3963], ["O", 0.6824, 0.2418, 0.2747], ["O", 0.0475, 0.1176, 0.1764], ["O", 0.9378, 0.2782, 0.951], ["Nb", 0.1659, 0.2936, 0.5216], ["O", 0.1633, 0.48, 0.8992], ["O", 0.9419, 0.7395, 0.5159], ["N", 0.4145, 0.8247, 0.27], ["O", 0.1016, 0.6024, 0.1302], ["O", 0.5969, 0.9139, 0.8039], ["O", 0.8423, 0.2759, 0.4738], ["N", 0.3674, 0.5243, 0.7532], ["Nb", 0.5474, 0.1666, 0.2804], ["O", 0.1084, 0.3543, 0.1114], ["O", 0.8762, 0.3431, 0.1995], ["Zr", 0.414, 0.6544, 0.8641], ["O", 0.814, 0.9524, 0.9119], ["N", 0.8159, 0.0644, 0.606], ["O", 0.4509, 0.397, 0.5239], ["O", 0.5032, 0.0488, 0.6276], ["O", 0.6514, 0.8791, 0.5488], ["Nb", 0.4684, 0.5265, 0.626], ["O", 0.8128, 0.5675, 0.614], ["O", 0.7614, 0.911, 0.2478], ["N", 0.3358, 0.481, 0.1662], ["O", 0.2293, 0.934, 0.4046], ["Zr", 0.6582, 0.5762, 0.0155], ["O", 0.7521, 0.5243, 0.8686], ["O", 0.5271, 0.4256, 0.2773], ["O", 0.555, 0.6716, 0.6591], ["Nb", 0.1964, 0.4869, 0.0585], ["O", 0.7852, 0.7479, 0.7628], ["O", 0.1898, 0.7762, 0.5664], ["Nb", 0.3961, 0.9379, 0.1532], ["O", 0.2803, 0.1928, 0.5619], ["O", 0.4471, 0.8462, 0.4934], ["Zr", 0.0165, 0.2813, 0.7701], ["O", 0.8564, 0.1096, 0.0912], ["O", 0.0265, 0.2232, 0.5988], ["O", 0.5329, 0.0082, 0.204], ["O", 0.666, 0.7342, 0.3196], ["O", 0.1689, 0.2465, 0.8553], ["O", 0.5926, 0.6872, 0.8737], ["Nb", 0.783, 0.7392, 0.1962], ["O", 0.715, 0.1838, 0.8681], ["O", 0.4086, 0.8314, 0.0346], ["O", 0.6361, 0.2383, 0.5813], ["N", 0.7227, 0.7566, 0.0409], ["Nb", 0.4703, 0.3981, 0.0942], ["O", 0.8786, 0.0817, 0.3503], ["Zr", 0.4522, 0.2213, 0.586], ["Nb", 0.9779, 0.2608, 0.1115], ["O", 0.5033, 0.5027, 0.9588], ["N", 0.0369, 0.9195, 0.3005], ["Nb", 0.2775, 0.3595, 0.8259], ["O", 0.394, 0.6078, 0.4957], ["O", 0.9581, 0.1247, 0.7974], ["Nb", 0.7532, 0.3607, 0.578], ["O", 0.1128, 0.1759, 0.3969], ["Nb", 0.897, 0.9941, 0.2195], ["O", 0.1599, 0.3729, 0.6679], ["Nb", 0.8407, 0.1177, 0.9146], ["O", 0.7561, 0.48, 0.4246], ["O", 0.0021, 0.4868, 0.4723], ["Nb", 0.8922, 0.5896, 0.4551], ["N", 0.6281, 0.0518, 0.3975], ["O", 0.8529, 0.3455, 0.6978], ["O", 0.028, 0.9853, 0.5336], ["O", 0.5175, 0.6369, 0.1315], ["O", 0.233, 0.3942, 0.4073], ["O", 0.4793, 0.2362, 0.135], ["Zr", 0.3103, 0.7632, 0.4296], ["O", 0.6246, 0.4613, 0.6671], ["O", 0.1296, 0.7233, 0.3626], ["O", 0.2991, 0.6372, 0.9988], ["Zr", 0.5805, 0.8785, 0.3655], ["Zr", 0.3773, 0.4732, 0.3622], ["Nb", 0.3698, 0.6823, 0.147], ["O", 0.2771, 0.0497, 0.1945], ["O", 0.9335, 0.8268, 0.1364], ["O", 0.3174, 0.6362, 0.3045], ["O", 0.3958, 0.2835, 0.7399], ["O", 0.7558, 0.571, 0.1724]]}, "run_times": ["r²SCAN and HSE06 on the channel's crystal in our DFT code (4 atoms): 11 s on 16 vCPUs (Intel Xeon).", "melt, quench and vibrations of the glass with PET-MAD, 6 runs (97 atoms): 1,250 to 1,860 s each on 4 vCPUs (AMD EPYC, Intel Xeon).", "r²SCAN relaxation of the glass in our DFT code, 6 runs (97 atoms): 239 to 805 s each on 16 vCPUs (AMD EPYC, Intel Xeon).", "levels of the glass in our DFT code, once with HSE06 and twice with dielectric-dependent PBE0, 6 runs (97 atoms): 203 to 1,897 s each on 16 vCPUs (AMD EPYC, Intel Xeon).", "melt and quench of the insulator on the channel with PET-MAD, 10 runs (283 atoms): 736 to 1,772 s each on 16 vCPUs (AMD EPYC, Intel Xeon).", "r²SCAN relaxation of the stack in our DFT code, 10 runs (373 atoms): 384 to 785 s each on 16 vCPUs (AMD EPYC, Intel Xeon)."]}